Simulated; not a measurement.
{"formula": "PaFeAsN", "space_group": "P4/nmm", "property": "Bader charges", "method": {"name": "r²SCAN, with Bader's analysis of the density", "program": "our DFT code", "known_error": "In our tests on over 100 crystals, our DFT code's and VASP's mean charges of an element differed by 0.01 e in the median, and by about 0.3 e at most, in perchlorates, where our DFT code's match a calculation with all the electrons."}, "notes": ["A Bader charge is not an oxidation state: in a salt it's usually smaller, and in an alloy it also counts how the atoms share the space.", "Our own script averages the atoms' charges, and gives any maximum of the density on a bond between two like atoms of a non-metal or metalloid to those atoms.", "Electrons between the atoms, as in an electride, count as an atom's unless the density has a maximum there.", "The values leave out spin–orbit coupling.", "The remaining notes are on the crystal's structure and ground state.", "Few compounds of Pa have been made, so a missing competing phase is likelier than usual.", "DFT can miss strong correlation in the 5f bands of protactinium, so the real states at the Fermi level may be quite different.", "In square sheets of Fe in tetrahedra, r²SCAN gives moments that are too large, and often a gap. Real crystals with such sheets are mostly metals, with smaller moments or, as in FeSe and LiFeAs, no magnetic order.", "r²SCAN can give a metal moments that are too large, or that the real one lacks, and can choose the wrong order."], "caution": "The crystal's structure or ground state is in some doubt; see the notes after the results.", "structure": {"origin_choice": 2, "cell": {"a": 3.833, "c": 8.631}, "sites": [["Pa", "2c", 0.25, 0.25, 0.3578], ["Fe", "2a", 0.75, 0.25, 0], ["As", "2c", 0.25, 0.25, 0.8157], ["N", "2b", 0.75, 0.25, 0.5]], "relaxed_in": "r²SCAN", "starting_structure": "a calculated one from the Alexandria database"}, "values": {"mean_charges_e": {"Pa": 2.33, "Fe": 0.41, "As": -1.21, "N": -1.53}, "mean_basin_volumes_Å3": {"Pa": 17.4, "Fe": 12.9, "As": 21.9, "N": 11.1}}, "ground_state": {"method": "r²SCAN", "program": "our DFT code", "energy_above_hull_meV_per_atom": 0, "magnetic_order": "ferromagnetic", "kind_of_order_is_decided_in_this_method": false}, "notes_on_the_results": {"notes": ["The remaining notes are on the crystal's structure and ground state.", "The magnetic order is undecided, since the lowest states are too close to rank with confidence."]}, "run_times": {"this_property": ["Our DFT code, r²SCAN single point with Bader charges (8 atoms, 648 k-points, spin-polarised): 2.2 min on 4 vCPUs (Intel Xeon)."]}}